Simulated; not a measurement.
{"material": "amorphous SiO₂/largely crystalline HfO₂ with an oxide layer of 75% W and 25% Ce", "family": "dipole layers between amorphous silica and largely crystalline hafnia", "design": {"dopant": "W", "codopant": "Ce", "share": 25}, "added_cations_1e14_per_cm2": {"Ce": 1.81, "W": 5.44}, "method": "Learned potentials made this structure. NEP89 quenched the two films, and PET-MAD relaxed them, and then, with every mass set to 25 u, melted the middle of the stack at 5000 K, held it at 3200 K for 4.5 ps, cooled it to 1400 K in 9 ps and then to 100 K, and relaxed it. r²SCAN at 500 eV (PAW, Γ point, dipole correction) then relaxed it for up to 12 steps, towards 0.12 eV/Å. Atoms tagged 0 stayed where the potentials put them, and those tagged 2 moved as one body. The undoped stacks' and crystalline oxides' values were calculated beforehand in the DFT code, with the same PAW files. A threshold shift is the vacuum step of a blank, which is the same stack with a layer of HfO₂, less this stack's.", "check_against_measurements": "This method missed its check: for six elements, differences between mean shifts were 0.32 V off, where 0.25 was allowed and predicting no change gives 0.44. That supports a large change's direction, and not its size. The other quantities are unchecked. No measured shift was compared for Ce. No measured shift was compared for W.", "limits": "There is no silicon channel, gate metal or fixed charge, and the layer was put at the interface by hand. The potentials have no explicit long-range electrostatics. PET-MAD's energies favour large dipoles more than r²SCAN's do, so it probably exaggerates differences between layers. The slab's free faces can set its gap. The melt's height is fixed by an assumed volume for each oxide, which the added thickness mostly repeats.", "note": "This is one small glass. Its step scatters from glass to glass by 0.6 to 1.2 V, depending on the layer, so only the mean of many is a prediction. A state's shares are as the DFT code divides it among the atoms, and another division would give other shares.", "zero_of_the_shifts": "The blank only adds HfO₂ to HfO₂, which should shift nothing, yet its vacuum step lies 0.26 ± 0.05 V from that of the stack with no layer, for an unknown cause. So the zero of these shifts is unsure by about that much, and those from the blank were mostly more negative than the measured ones.", "threshold_shift_of_all_cells_V": {"mean": -0.38, "standard_error": 0.066, "cells": 123, "mean_from_the_stack_with_no_layer": -0.108}, "r2SCAN": {"vacuum_step_hafnia_less_silica_eV": -0.317, "slab_gap_eV": 2.183, "highest_filled_state_shares": {"O": 0.95, "Si": 0.0, "Hf": 0.05, "W": 0.0, "Ce": 0.0}, "lowest_empty_state_shares": {"O": 0.04, "Si": 0.0, "Hf": 0.0, "W": 0.01, "Ce": 0.95}, "threshold_shift_V": -1.268, "largest_force_left_eV_per_angstrom": 0.625, "dopants": {"Ce": {"effective_coordination_number": 4.04, "oxygen_bond_angstrom": 2.058, "share_of_its_oxygens_on_Si": 0.0, "share_of_its_oxygens_on_Hf": 0.75}, "W": {"effective_coordination_number": 4.24, "oxygen_bond_angstrom": 1.819, "share_of_its_oxygens_on_Si": 0.09, "share_of_its_oxygens_on_Hf": 0.39}}, "Si_O_Si_bridges": 47, "oxygens_on_one_Si": 2, "O_O_bonds": 0}, "structure_from_the_learned_potentials": {"cell_angstrom": [10.5, 10.5, 31.0], "elements": "O O Si O O O O Si O O O Si O O O Si O Si Si O O O O O O O Si O Si Si O O O Si O O Si O Si O Si O O O O Si O O Si O Si O O O O Si O O Si O O Si Si O O Si Si O Si Si O O O Hf O Hf O Hf Hf Hf Hf Hf O O O O O Hf O O O O O O O Hf O Hf O Hf O Hf O O Hf O Hf O Hf O O O Hf O O O O Hf O O O O O Hf O Hf Hf O O O Hf O Hf O O O O Hf O Hf O O O O O O W Ce O O W O W O O W O O O O O O O O O O O O O O Ce W W O", "tags": "011101100111100111110100110110010101000001100110000011000111101100001101111222121222221211121211222122211122121111222122121211211211111122222121111111111111111111111111111111", "positions_angstrom": [[8.967, 6.445, 8.479], [10.225, 10.15, 12.958], [1.254, 3.325, 12.103], [5.079, 6.718, 10.06], [9.405, 0.626, 8.365], [8.298, 5.634, 12.727], [9.018, 4.762, 10.448], [9.169, 3.607, 6.61], [5.308, 5.463, 5.651], [4.669, 3.28, 14.029], [8.438, 8.276, 12.903], [7.685, 7.088, 12.15], [3.685, 7.743, 11.977], [7.286, 8.563, 8.243], [1.901, 3.538, 7.892], [0.924, 0.244, 12.093], [8.693, 0.593, 10.793], [2.021, 4.331, 9.271], [9.733, 10.438, 9.765], [2.941, 9.391, 9.988], [4.008, 9.13, 7.732], [3.59, 4.729, 9.455], [6.119, 5.39, 8.084], [0.86, 5.498, 9.152], [4.626, 10.319, 11.704], [7.73, 0.436, 13.142], [3.455, 10.267, 8.727], [8.237, 2.903, 12.202], [3.382, 9.272, 11.546], [6.698, 5.622, 6.532], [3.082, 10.198, 5.57], [0.649, 0.201, 10.486], [2.336, 0.606, 7.903], [8.793, 9.735, 13.49], [7.866, 4.524, 6.185], [1.1, 1.786, 12.501], [9.377, 0.523, 6.738], [7.292, 7.122, 6.176], [1.704, 3.716, 6.289], [3.676, 7.601, 5.436], [1.979, 0.696, 6.309], [2.189, 9.838, 12.455], [6.128, 7.12, 12.495], [3.804, 6.419, 7.616], [4.608, 0.813, 9.25], [4.031, 3.686, 12.61], [6.409, 1.595, 11.023], [8.884, 2.026, 6.286], [8.414, 7.812, 9.153], [9.402, 3.874, 8.195], [4.685, 5.792, 8.807], [0.396, 0.261, 6.161], [1.5, 3.421, 10.503], [2.468, 3.989, 12.89], [2.661, 4.949, 5.726], [9.754, 5.168, 9.1], [0.123, 4.007, 5.928], [10.447, 4.228, 12.529], [7.768, 1.392, 11.818], [4.621, 5.095, 12.078], [7.823, 7.293, 10.571], [7.172, 8.71, 6.609], [8.933, 4.323, 11.954], [4.097, 2.469, 11.5], [8.358, 9.813, 6.24], [4.127, 9.036, 6.115], [3.829, 6.07, 6.033], [2.122, 2.226, 5.733], [4.83, 6.641, 11.667], [4.882, 1.185, 10.848], [5.762, 9.239, 5.943], [9.595, 8.842, 9.536], [5.546, 4.48, 19.846], [4.979, 5.457, 18.082], [0.377, 1.666, 21.616], [3.859, 9.396, 24.029], [0.358, 5.515, 25.509], [2.106, 1.56, 25.132], [3.818, 8.452, 20.184], [7.355, 4.152, 24.039], [5.542, 5.811, 21.422], [2.108, 6.812, 25.137], [9.098, 5.563, 23.557], [7.36, 7.96, 25.564], [9.095, 0.312, 23.546], [0.357, 7.958, 25.56], [3.886, 1.696, 21.765], [0.357, 4.149, 24.034], [7.374, 9.652, 21.88], [3.869, 9.675, 21.873], [5.64, 9.596, 19.984], [5.61, 8.282, 23.748], [6.187, 8.396, 15.503], [2.106, 5.562, 23.554], [0.265, 6.961, 21.499], [0.45, 8.44, 20.096], [7.355, 2.707, 25.562], [7.357, 9.398, 24.029], [9.104, 3.036, 23.745], [9.098, 5.739, 21.438], [9.106, 8.282, 23.745], [0.356, 9.397, 24.03], [7.352, 0.265, 25.503], [0.326, 4.482, 21.864], [7.345, 8.527, 20.147], [0.345, 9.652, 21.886], [9.103, 1.562, 25.131], [5.606, 3.036, 23.748], [2.119, 0.571, 21.459], [5.609, 5.564, 23.555], [2.266, 4.47, 19.947], [2.066, 9.689, 20.01], [3.87, 3.065, 20.236], [9.114, 9.561, 19.965], [3.859, 0.262, 25.502], [2.109, 3.033, 23.742], [0.358, 2.706, 25.554], [9.149, 0.526, 21.434], [5.604, 0.313, 23.544], [3.858, 7.957, 25.559], [7.376, 1.659, 21.726], [2.108, 8.283, 23.745], [7.295, 4.41, 21.88], [5.609, 6.811, 25.142], [5.283, 6.984, 19.542], [7.365, 3.051, 20.239], [5.605, 1.558, 25.132], [0.186, 3.024, 14.874], [7.322, 6.938, 21.389], [0.349, 0.265, 25.502], [5.608, 0.558, 21.453], [3.202, 6.177, 17.475], [2.108, 5.826, 21.415], [7.077, 5.6, 17.865], [2.171, 7.199, 19.892], [0.925, 2.66, 17.812], [7.354, 5.516, 25.519], [9.106, 6.813, 25.141], [3.854, 2.705, 25.561], [3.857, 4.149, 24.036], [2.104, 0.31, 23.549], [5.176, 4.933, 16.044], [3.857, 5.515, 25.511], [3.89, 6.97, 21.7], [7.952, 3.38, 15.379], [2.442, 8.241, 15.63], [4.477, 3.267, 15.963], [0.4, 3.123, 19.913], [2.279, 1.881, 19.874], [7.405, 2.942, 18.076], [2.358, 7.803, 17.266], [5.608, 1.949, 19.93], [7.554, 8.964, 16.32], [2.753, 2.628, 15.782], [8.689, 7.151, 16.202], [0.964, 2.011, 16.151], [4.187, 3.524, 17.855], [0.653, 8.097, 17.95], [9.148, 7.034, 19.533], [0.895, 5.992, 15.064], [7.199, 0.179, 16.774], [9.03, 1.873, 19.867], [8.933, 4.485, 19.893], [9.429, 1.574, 16.648], [9.8, 5.097, 17.369], [3.576, 8.821, 18.079], [7.514, 8.257, 18.046], [1.175, 0.332, 15.89], [5.716, 2.015, 16.11], [3.917, 4.403, 21.88], [9.834, 5.109, 14.975], [7.74, 2.106, 16.582], [8.666, 6.345, 17.867], [8.84, 9.528, 15.087]]}, "structure_after_r2SCAN": {"cell_angstrom": [10.5, 10.5, 31.0], "elements": "O O Si O O O O Si O O O Si O O O Si O Si Si O O O O O O O Si O Si Si O O O Si O O Si O Si O Si O O O O Si O O Si O Si O O O O Si O O Si O O Si Si O O Si Si O Si Si O O O Hf O Hf O Hf Hf Hf Hf Hf O O O O O Hf O O O O O O O Hf O Hf O Hf O Hf O O Hf O Hf O Hf O O O Hf O O O O Hf O O O O O Hf O Hf Hf O O O Hf O Hf O O O O Hf O Hf O O O O O O W Ce O O W O W O O W O O O O O O O O O O O O O O Ce W W O", "tags": "011101100111100111110100110110010101000001100110000011000111101100001101111222121222221211121211222122211122121111222122121211211211111122222121111111111111111111111111111111", "positions_angstrom": [[8.967, 6.445, 8.479], [10.22, 9.919, 12.807], [1.238, 3.275, 12.167], [5.045, 6.722, 10.063], [9.405, 0.626, 8.365], [8.331, 5.669, 12.738], [9.054, 4.774, 10.468], [9.169, 3.607, 6.61], [5.308, 5.463, 5.651], [4.872, 3.528, 14.115], [8.258, 8.279, 13.073], [7.651, 7.095, 12.188], [3.669, 7.784, 11.995], [7.286, 8.563, 8.243], [1.901, 3.538, 7.892], [0.895, 0.205, 12.061], [8.845, 0.731, 10.789], [2.024, 4.324, 9.287], [9.778, 10.449, 9.757], [2.969, 9.389, 9.994], [4.008, 9.13, 7.732], [3.601, 4.706, 9.416], [6.119, 5.39, 8.084], [0.86, 5.498, 9.152], [4.71, 10.297, 11.678], [7.787, 0.465, 13.082], [3.455, 10.267, 8.727], [8.198, 2.965, 12.212], [3.416, 9.314, 11.554], [6.698, 5.622, 6.532], [3.082, 10.198, 5.57], [0.722, 0.151, 10.434], [2.336, 0.606, 7.903], [8.793, 9.741, 13.497], [7.866, 4.524, 6.185], [0.85, 1.753, 12.492], [9.377, 0.523, 6.738], [7.292, 7.122, 6.176], [1.704, 3.716, 6.289], [3.676, 7.601, 5.436], [1.979, 0.696, 6.309], [2.258, 9.967, 12.453], [6.087, 7.002, 12.483], [3.804, 6.419, 7.616], [4.608, 0.813, 9.25], [4.073, 3.673, 12.724], [6.502, 1.541, 10.912], [8.884, 2.026, 6.286], [8.414, 7.812, 9.153], [9.402, 3.874, 8.195], [4.685, 5.792, 8.807], [0.396, 0.261, 6.161], [1.56, 3.448, 10.573], [2.487, 3.724, 13.045], [2.661, 4.949, 5.726], [9.754, 5.168, 9.1], [0.123, 4.007, 5.928], [10.462, 4.219, 12.571], [7.828, 1.441, 11.784], [4.396, 5.113, 12.039], [7.849, 7.353, 10.613], [7.172, 8.71, 6.609], [8.962, 4.356, 11.987], [4.241, 2.451, 11.607], [8.358, 9.813, 6.24], [4.127, 9.036, 6.115], [3.829, 6.07, 6.033], [2.122, 2.226, 5.733], [4.754, 6.63, 11.668], [4.952, 1.182, 10.848], [5.762, 9.239, 5.943], [9.586, 8.858, 9.521], [5.968, 4.553, 20.12], [5.65, 5.552, 18.349], [0.737, 1.687, 21.901], [4.234, 9.436, 24.352], [0.732, 5.555, 25.832], [2.481, 1.6, 25.456], [4.197, 8.502, 20.5], [7.73, 4.192, 24.362], [5.947, 5.854, 21.746], [2.482, 6.852, 25.46], [9.472, 5.602, 23.88], [7.734, 8.0, 25.887], [9.47, 0.352, 23.869], [0.732, 7.998, 25.883], [4.265, 1.752, 22.089], [0.732, 4.189, 24.358], [7.713, 9.696, 22.182], [4.238, 9.72, 22.183], [5.983, 9.645, 20.29], [5.985, 8.322, 24.071], [6.453, 8.611, 16.07], [2.481, 5.601, 23.877], [0.666, 6.979, 21.886], [0.754, 8.46, 20.541], [7.729, 2.747, 25.885], [7.731, 9.438, 24.352], [9.478, 3.076, 24.068], [9.466, 5.753, 21.753], [9.481, 8.322, 24.068], [0.731, 9.437, 24.354], [7.726, 0.305, 25.826], [0.722, 4.509, 22.173], [7.691, 8.535, 20.468], [0.721, 9.692, 22.242], [9.478, 1.601, 25.454], [5.98, 3.075, 24.071], [2.496, 0.608, 21.778], [5.983, 5.604, 23.879], [2.644, 4.48, 20.269], [2.406, 9.685, 20.359], [4.252, 3.101, 20.556], [9.494, 9.592, 20.359], [4.233, 0.302, 25.825], [2.483, 3.072, 24.066], [0.732, 2.745, 25.878], [9.493, 0.577, 21.758], [5.979, 0.352, 23.867], [4.232, 7.997, 25.883], [7.744, 1.723, 22.051], [2.482, 8.322, 24.068], [7.672, 4.448, 22.176], [5.983, 6.851, 25.465], [5.787, 7.089, 19.827], [7.756, 3.09, 20.528], [5.98, 1.598, 25.455], [0.542, 3.459, 15.142], [7.683, 6.989, 21.785], [0.724, 0.304, 25.825], [5.988, 0.606, 21.769], [3.711, 6.09, 18.001], [2.482, 5.827, 21.724], [7.718, 5.973, 18.11], [2.506, 7.211, 20.141], [1.373, 2.844, 18.069], [7.729, 5.555, 25.842], [9.481, 6.852, 25.464], [4.229, 2.744, 25.885], [4.232, 4.189, 24.359], [2.479, 0.35, 23.872], [5.644, 5.159, 16.229], [4.232, 5.554, 25.834], [4.269, 7.01, 21.944], [8.289, 3.679, 15.58], [2.525, 7.809, 16.176], [4.9, 3.52, 16.106], [0.765, 3.134, 20.2], [2.68, 1.892, 20.18], [7.717, 3.195, 18.309], [2.629, 7.561, 17.847], [5.99, 2.003, 20.242], [7.93, 9.229, 16.616], [3.12, 2.988, 15.994], [9.15, 7.554, 16.421], [1.34, 2.372, 16.342], [4.769, 3.629, 17.986], [0.752, 7.845, 18.367], [9.449, 7.084, 19.964], [0.779, 6.436, 14.336], [7.614, 0.476, 17.045], [9.358, 1.872, 20.14], [9.372, 4.467, 20.236], [9.811, 1.946, 16.868], [10.311, 5.408, 17.467], [3.788, 8.795, 18.376], [8.116, 8.616, 18.361], [1.497, 0.713, 15.93], [6.144, 2.249, 16.106], [4.317, 4.448, 22.188], [9.951, 5.424, 14.985], [8.099, 2.392, 16.79], [9.357, 6.737, 18.085], [8.926, 9.749, 15.096]]}, "run_times": ["melt and quench of 2 cells with the learned potential PET-MAD, 64 runs (174 atoms): 2,205 to 5,605 s each on 4 vCPUs (AMD EPYC, Intel Xeon).", "r²SCAN relaxation, 128 runs (174 atoms): 479 to 16,549 s each on 16 vCPUs (AMD EPYC, Intel Xeon).", "HSE06 single point, 4 runs (174 atoms): 662 to 1,140 s each on 16 vCPUs (AMD EPYC, Intel Xeon)."]}